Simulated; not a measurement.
{"material": "Al(001) on LiAlO₂(100) (γ-LiAlO₂ structure)", "family": "metal films on oxides and halides", "design": {"metal": "Al(001)", "substrate": "LiAlO2(100)"}, "interface": "Al(001) on LiAlO₂(100) (γ-LiAlO₂ structure)", "metal_structure": "fcc", "model": "A clean film on a clean face, at 0 K. It is strained to a common cell with at least six of its atoms to a layer, and never to a smaller one or a multiple of that, even where the two lattices match, so it usually meets the face at many different sites. The work of adhesion is the work to part them, or twice the metal's surface energy if that is less. The contact angle follows from it by the Young–Dupré equation.", "method": "r²SCAN+rVV10 with PAW, in the DFT code. The learned potential PET-MAD searched for the face's reconstruction and the film's placing, and DFT relaxed the lowest that it found, with the ceramic's lower half held and the film's outer layers rigid. There is no dipole correction. The search had left different reconstructions on the slab's top and its underside, and the film was laid on each. The first is the top's, and the second is the underside's, copied to the top. The work is counted from the more stable interface, which is the second, to the lower of the two bare slabs and of the two free films. The structures, the distances and the work before the sides relax are that interface's. The ceramic's surface energy is that of a slab with the lower of those two reconstructions on both sides, by r²SCAN+rVV10, with its own PAW datasets and a smooth cutoff centred on 540 eV. Each material's crystal, the ceramic's surface energy and the metal's were calculated once beforehand, and aren't among this design's timed runs. The crystals are from the DFT code, and a surface energy whose method isn't given above is from the DFT code.", "check_against_measurements": {"summary": "The work of adhesion was compared with published wetting, mostly read at second hand (Harding 1970, Ogino 1973, Li 1992, Gladkikh 2015, and others). Nearly all is of liquid drops, whose works were divided by 0.78, the median ratio of the liquids' measured tensions to the calculated surface energies. On 46 pairs, changes were 0.73 J/m² off, against 0.84 for predicting none, but changes of substrate alone were no better than predicting none, and Fe, Co and Ni on silica came out about 1 J/m² too low. So the least change is supported only for a change of metal. A single contact angle, fitted to all pairs, does better, at 0.60. Pairs that reacted in the laboratory were left out, though some are allowed here, such as Ti on MgO. The angle was not scored, and the height and the barrier are unchecked. Three pairs that were found later, on Y₂O₃ and BaTiO₃, were missed by 0.4 to 0.6 J/m², and leave those figures nearly as they are. Only 16 of the listed crystals were compared, so the rest are unchecked, as are films of Sb, Bi and compounds.", "properties": {"work of adhesion": {"bar": "missed, with an error in a change of 0.73 J/m² where at most 0.45 was allowed, and 73% of signs right where 80% were needed", "least_change_taken_as_resolved": "0.8 J/m²"}}, "failed": {"a work of adhesion's change between two substrates": "an error in a change of 0.68 J/m², against a bar of 0.45 and 0.60 for predicting no change"}}, "caution": "Some of these results are doubtful; see the notes after them.", "work_of_adhesion_J_per_m2": 0.9, "work_to_part_J_per_m2": 0.9, "work_to_part_before_sides_relax_J_per_m2": 2.26, "work_to_part_by_PET_MAD_J_per_m2": null, "given_back_as_sides_relax_J_per_m2": {"film": 0.2, "ceramic": 1.16}, "contact_angle_degrees": 104, "metal_surface_energy_J_per_m2": 1.2, "ceramic_surface_energy_mean_of_both_faces_J_per_m2": 1.15, "first_layer_above_highest_ceramic_atom_angstrom": 2.18, "first_layer_to_nearest_ceramic_atom": {"Al–O": {"least_angstrom": 1.81, "mean_angstrom": 2.73, "film_atoms": 8, "film_atoms_near_the_least": 3, "near_means_within_angstrom": 0.35}, "Al–Al": {"least_angstrom": 2.71, "mean_angstrom": 3.02, "film_atoms": 8, "film_atoms_near_the_least": 4, "near_means_within_angstrom": 0.35}, "Al–Li": {"least_angstrom": 2.99, "mean_angstrom": 3.2, "film_atoms": 8, "film_atoms_near_the_least": 6, "near_means_within_angstrom": 0.35}}, "in_the_top_angstrom_of_a_cell_of_the_bare_face": "4 O, 2 Li and 2 Al, for the reconstruction under the film", "area_angstrom2": 64.1, "film_principal_strains": [0.0692, -0.0581], "angle_as_laid_between_film_shortest_in_plane_bond_and_face_shortest_repeat_degrees": 31.2, "k_mesh": [4, 3, 1], "electron_barrier_with_HSE06_edges_eV": 2.22, "ceramic_HSE06_gap_on_its_mesh_eV": 6.6, "barrier_range_over_the_middle_atoms_eV": 0.58, "barrier_definition": "The bulk's HSE06 conduction edge, lined up on the electrostatic potential at the slab's middle atoms, less the slab's r²SCAN+rVV10 Fermi level. The range is the span of those atoms' line-ups. That span is between single sites of a thin, relaxed slab, and isn't the mean's error. In 173 test designs the innermost atoms alone moved the mean by at most about 0.25 eV.", "crystals": ["LiAlO₂ is indexed in P41212, with a = 5.143 Å, c = 6.233 Å, as DFT relaxed it. It started from the Crystallography Open Database's entry 4002659, which PET-MAD relaxed first."], "structure_relaxed_by_PET_MAD": {"cell_angstrom": [[0.0, 6.233, 0.0], [-10.285, 0.0, 0.0], [0.0, 0.0, 27.944]], "elements": ["O", "O", "Al", "Al", "Li", "Li", "O", "O", "O", "O", "Li", "Li", "Al", "Al", "O", "O", "O", "O", "Al", "Al", "Li", "Li", "O", "O", "O", "O", "Li", "Li", "Al", "Al", "O", "O", "O", "O", "Al", "Al", "Li", "Li", "O", "O", "O", "O", "Li", "Li", "Al", "Al", "O", "O", "O", "O", "Al", "Al", "Li", "Li", "O", "O", "O", "O", "Li", "Li", "Al", "Al", "O", "O", "Al", "Al", "Al", "Al", "Al", "Al", "Al", "Al", "Al", "Al", "Al", "Al", "Al", "Al", "Al", "Al", "Al", "Al", "Al", "Al", "Al", "Al", "Al", "Al", "Al", "Al", "Al", "Al", "Al", "Al", "Al", "Al"], "positions_angstrom": [[-1.586, 4.711, 5.5], [-6.729, 4.711, 5.5], [-3.351, 1.472, 5.856], [-8.494, 1.472, 5.856], [-3.371, 4.626, 5.553], [-8.514, 4.626, 5.553], [-1.681, 1.396, 5.662], [-6.823, 1.396, 5.662], [-4.282, 0.061, 5.994], [-9.425, 0.061, 5.994], [-0.928, 3.12, 5.992], [-6.071, 3.12, 5.992], [-0.912, 6.111, 6.153], [-6.055, 6.111, 6.153], [-4.086, 2.955, 6.252], [-9.229, 2.955, 6.252], [-1.026, 6.112, 7.959], [-6.168, 6.112, 7.959], [-4.287, 3.137, 8.02], [-9.43, 3.137, 8.02], [-4.254, 6.19, 8.099], [-9.396, 6.19, 8.099], [-0.87, 3.225, 8.186], [-6.012, 3.225, 8.186], [-3.424, 4.545, 8.563], [-8.567, 4.545, 8.563], [-1.612, 1.558, 8.671], [-6.755, 1.558, 8.671], [-1.671, 4.675, 8.729], [-6.813, 4.675, 8.729], [-3.638, 1.688, 8.777], [-8.781, 1.688, 8.777], [-1.504, 4.8, 10.496], [-6.672, 4.798, 10.491], [-3.471, 1.54, 10.531], [-8.613, 1.569, 10.55], [-3.511, 4.654, 10.626], [-8.665, 4.674, 10.583], [-1.723, 1.433, 10.744], [-6.869, 1.435, 10.725], [-4.299, 0.115, 11.126], [-9.43, 0.134, 11.156], [-0.957, 3.13, 11.259], [-6.095, 3.121, 11.215], [-0.902, -0.008, 11.306], [-6.049, -0.009, 11.275], [-4.096, 2.948, 11.362], [-9.183, 2.989, 11.444], [-1.05, 6.109, 13.071], [-6.25, 6.106, 13.03], [-4.244, 3.099, 13.117], [-9.399, 3.096, 13.204], [-9.346, -0.003, 13.176], [-4.198, -0.002, 13.179], [-0.864, 3.276, 13.314], [-6.011, 3.248, 13.27], [-3.417, 4.558, 13.596], [-8.537, 4.523, 13.927], [-1.689, 1.552, 13.78], [-6.861, 1.554, 13.733], [-1.708, 4.712, 13.928], [-6.72, 4.696, 13.954], [-3.642, 1.682, 14.002], [-8.83, 1.639, 14.018], [-9.053, 7.631, 15.824], [-8.606, 4.827, 15.919], [-6.729, 9.019, 16.531], [-14.199, 7.833, 15.798], [-12.122, 5.906, 16.462], [-10.897, 9.684, 16.512], [-16.472, 6.265, 16.268], [-14.622, 10.495, 16.432], [-8.852, 9.401, 18.379], [-7.654, 7.033, 18.425], [-6.328, 4.716, 18.471], [-12.746, 10.182, 18.449], [-11.477, 7.812, 18.408], [-10.13, 5.514, 18.335], [-15.232, 8.642, 18.489], [-14.096, 6.275, 18.34], [-9.535, 7.443, 20.45], [-8.249, 5.106, 20.45], [-6.964, 9.001, 20.45], [-13.392, 8.222, 20.45], [-12.106, 5.885, 20.45], [-10.821, 9.78, 20.45], [-15.963, 6.664, 20.45], [-14.678, 10.56, 20.45], [-8.892, 9.391, 22.444], [-7.606, 7.054, 22.444], [-6.321, 4.716, 22.444], [-12.749, 10.17, 22.444], [-11.464, 7.833, 22.444], [-10.178, 5.495, 22.444], [-15.32, 8.612, 22.444], [-14.035, 6.274, 22.444]]}, "structure_relaxed_by_DFT": {"cell_angstrom": [[0.0, 6.233, 0.0], [-10.285, 0.0, 0.0], [0.0, 0.0, 27.944]], "elements": ["O", "O", "Al", "Al", "Li", "Li", "O", "O", "O", "O", "Li", "Li", "Al", "Al", "O", "O", "O", "O", "Al", "Al", "Li", "Li", "O", "O", "O", "O", "Li", "Li", "Al", "Al", "O", "O", "O", "O", "Al", "Al", "Li", "Li", "O", "O", "O", "O", "Li", "Li", "Al", "Al", "O", "O", "O", "O", "Al", "Al", "Li", "Li", "O", "O", "O", "O", "Li", "Li", "Al", "Al", "O", "O", "Al", "Al", "Al", "Al", "Al", "Al", "Al", "Al", "Al", "Al", "Al", "Al", "Al", "Al", "Al", "Al", "Al", "Al", "Al", "Al", "Al", "Al", "Al", "Al", "Al", "Al", "Al", "Al", "Al", "Al", "Al", "Al"], "positions_angstrom": [[-1.586, 4.711, 5.5], [-6.729, 4.711, 5.5], [-3.351, 1.472, 5.856], [-8.494, 1.472, 5.856], [-3.371, 4.626, 5.553], [-8.514, 4.626, 5.553], [-1.681, 1.396, 5.662], [-6.823, 1.396, 5.662], [-4.282, 0.061, 5.994], [-9.425, 0.061, 5.994], [-0.928, 3.12, 5.992], [-6.071, 3.12, 5.992], [-0.912, 6.111, 6.153], [-6.055, 6.111, 6.153], [-4.086, 2.955, 6.252], [-9.229, 2.955, 6.252], [-1.026, 6.112, 7.959], [-6.168, 6.112, 7.959], [-4.287, 3.137, 8.02], [-9.43, 3.137, 8.02], [-4.254, 6.19, 8.099], [-9.396, 6.19, 8.099], [-0.87, 3.225, 8.186], [-6.012, 3.225, 8.186], [-3.424, 4.545, 8.563], [-8.567, 4.545, 8.563], [-1.612, 1.558, 8.671], [-6.755, 1.558, 8.671], [-1.671, 4.675, 8.729], [-6.813, 4.675, 8.729], [-3.638, 1.688, 8.777], [-8.781, 1.688, 8.777], [-1.507, 4.799, 10.493], [-6.68, 4.796, 10.486], [-3.476, 1.534, 10.531], [-8.616, 1.568, 10.553], [-3.501, 4.652, 10.663], [-8.664, 4.674, 10.601], [-1.725, 1.429, 10.723], [-6.87, 1.43, 10.706], [-4.304, 0.11, 11.118], [-9.432, 0.131, 11.149], [-0.974, 3.13, 11.273], [-6.11, 3.122, 11.217], [-0.907, -0.008, 11.307], [-6.056, -0.013, 11.275], [-4.11, 2.94, 11.344], [-9.185, 2.99, 11.437], [-1.06, 6.111, 13.061], [-6.261, 6.106, 13.022], [-4.261, 3.108, 13.098], [-9.412, 3.102, 13.196], [-9.356, -0.002, 13.178], [-4.208, 0.004, 13.169], [-0.877, 3.287, 13.291], [-6.027, 3.268, 13.233], [-3.417, 4.565, 13.526], [-8.551, 4.528, 13.908], [-1.691, 1.562, 13.791], [-6.87, 1.57, 13.697], [-1.724, 4.719, 13.928], [-6.722, 4.704, 13.972], [-3.66, 1.697, 13.989], [-8.838, 1.646, 14.002], [-8.981, 7.657, 15.804], [-8.636, 4.802, 15.884], [-6.672, 9.019, 16.457], [-14.229, 7.816, 15.77], [-12.074, 5.919, 16.434], [-10.923, 9.65, 16.461], [-16.489, 6.272, 16.243], [-14.587, 10.531, 16.413], [-8.83, 9.38, 18.302], [-7.599, 7.052, 18.397], [-6.32, 4.702, 18.439], [-12.727, 10.174, 18.402], [-11.442, 7.809, 18.373], [-10.114, 5.492, 18.297], [-15.244, 8.613, 18.436], [-14.063, 6.281, 18.31], [-9.509, 7.436, 20.359], [-8.224, 5.098, 20.359], [-6.938, 8.994, 20.359], [-13.366, 8.215, 20.359], [-12.08, 5.877, 20.359], [-10.795, 9.773, 20.359], [-15.938, 6.656, 20.359], [-14.652, 10.552, 20.359], [-8.866, 9.384, 22.353], [-7.581, 7.046, 22.353], [-6.295, 4.709, 22.353], [-12.723, 10.163, 22.353], [-11.438, 7.825, 22.353], [-10.152, 5.488, 22.353], [-15.295, 8.604, 22.353], [-14.009, 6.267, 22.353]]}, "notes_on_the_results": {"warnings": ["The ceramic's top, from which the height is taken, is at its highest O, and 0.27 Å above the bare face's. Of the atoms in its outer 1 Å, 3 of 8 O have risen by 0.26 to 0.34 Å, 3 of 4 Al have risen by 0.11 to 0.61 Å and 2 of 4 Li have sunk by 0.11 to 0.12 Å. The rest have kept their heights within 0.1 Å.", "The film lies on a reconstruction that, when bare, is 0.44 J/m² above the other. The work to part assumes that the face has time to rebuild as it's bared, and would be 1.34 J/m² if it hadn't. A film that is laid cold may stay on the lower reconstruction, where it takes 0.45 J/m² to part.", "The face's reconstructions come from short searches, so the film or the bare face may prefer yet another."], "why_null": "work_to_part_by_PET_MAD_J_per_m2 wasn't calculated for the slabs that give the work to part."}, "run_times": ["search of a film's placings with PET-MAD (96 atoms): 74 s on 16 vCPUs (AMD EPYC).", "r²SCAN+rVV10 relaxation of a slab, 5 runs (32 to 96 atoms): 27 to 203 s each on 16 vCPUs (AMD EPYC).", "r²SCAN+rVV10 single point of a bare slab, 2 runs (64 atoms): 36 to 58 s each on 16 vCPUs (Intel Xeon).", "r²SCAN+rVV10 single point of a bare film in the DFT code, 2 runs (32 atoms): 9 to 12 s each on 16 vCPUs (AMD EPYC, Intel Xeon).", "r²SCAN+rVV10 single point of a joined cell, 2 runs (96 atoms): 31 to 46 s each on 16 vCPUs (Intel Xeon).", "r²SCAN+rVV10 single point of a crystal (16 atoms): 6 s on 16 vCPUs (Intel Xeon).", "HSE06 single point of a crystal (16 atoms): 14 s on 16 vCPUs (Intel Xeon).", "search of a film's placings with PET-MAD (96 atoms): 92 s on 16 vCPUs (AMD EPYC).", "r²SCAN+rVV10 relaxation of a joined cell (96 atoms): 113 s on 16 vCPUs (AMD EPYC).", "r²SCAN+rVV10 relaxation of a bare slab, 2 runs (64 atoms): 103 to 350 s each on 16 vCPUs (Intel Xeon).", "r²SCAN+rVV10 relaxation of a bare film in the DFT code, 2 runs (32 atoms): 68 to 246 s each on 16 vCPUs (Intel Xeon)."]}